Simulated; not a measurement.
{"formula": "K2AuPO4", "space_group": "P2_1/m", "property": "lattice thermal conductivity", "of": {"temperature_K": 600}, "method": {"name": "the phonons' Boltzmann equation with three-phonon, four-phonon and isotope scattering, and wave-like tunnelling between branches, on forces from r²SCAN", "program": "The DFT code, phono3py 4.13 and FourPhonon 1.3, with our own scripts for the force constants", "known_error": "In our tests near 300 K, some in PBEsol, crystals that were too anharmonic for this method or had imaginary modes came out at 0.3 to 4 times the measured value."}, "notes": ["The crystal is taken as perfectly ordered, and any mixing of its elements on one kind of site, as in a solid solution, would usually lower the conductivity, and greatly if their masses differ widely.", "Wavevectors q are in the reciprocal axes of the conventional cell.", "The values leave out spin–orbit coupling.", "The remaining notes are on the crystal's structure and ground state.", "In our tests on compounds of Rh, Ir, Pd, Pt or Au with oxygen or a halogen, the gap in r²SCAN was typically 30 to 50% narrower than HSE06's, which may itself be too wide."], "caution": "Some of these results are doubtful; see the notes after them.", "structure": {"cell": {"a": 6.176, "b": 5.863, "c": 7.507, "beta": 94.5}, "sites": [["K", "2e", 0.1967, 0.25, 0.5473], ["K", "2e", 0.5102, 0.25, 0.1647], ["Au", "2a", 0, 0, 0], ["P", "2e", 0.7159, 0.25, 0.7006], ["O", "2e", 0.519, 0.25, 0.8101], ["O", "2e", 0.6652, 0.25, 0.4998], ["O", "4f", 0.139, 0.532, 0.2535]], "relaxed_in": "r²SCAN", "starting_structure": "a guess, made by putting other elements into another crystal's structure, and relaxing or resizing it with learned potentials"}, "values": {"conductivity_W_per_m_K": null}, "ground_state": {"method": "r²SCAN", "program": "dft", "energy_above_hull_meV_per_atom": 0, "magnetic_order": "none"}, "notes_on_the_results": {"notes": ["The conductivity isn't settled, since the calculation gives its phonons a mean width of 17.3% of their frequencies, counting none as over 100%, which is too wide for the method, whose limit is 8%. That width may be the method's error, since the crystal has stiff bonds, with phonons up to 1175 cm⁻¹, and where such bonds swing, as in a molecular ion, this method can overstate four-phonon scattering. Without four-phonon scattering, whose calculated rates are unsure once they are so high, the mean width would be 6.7%. The fitted force constants give no imaginary phonon.", "The solution itself came to 0.69 W/(m K), as a mean over directions. That and the figures below may be far off, and count as no values. In our tests, crystals that were too anharmonic mostly came out at 0.4 to 0.9 times their measured conductivities, but CuI at 4 times. The force constants were fitted to the forces in 86 randomly displaced supercells, with Born charges found by perturbation theory with r²SCAN.", "By direction, the solution came to 0.57 W/(m K) along a, 0.70 along b and 0.77 along c, and its principal values are 0.50, 0.70 and 0.87. The lowest lies 26° from a.", "The heat capacity is 2.21 MJ/(m³ K). In displacements as large as classical thermal motion's, the cubic forces are 23% of the harmonic ones. The strongest bonds set that figure, which says little of a loosely held atom. Over all the modes, most of which carry little heat, the phonons' widths are on average 17.3% of their frequencies, and would be 6.7% without four-phonon scattering. Four-phonon collisions make 37% of the scattering of those that carry the heat.", "Half of the heat is carried by phonons below 29 cm⁻¹, and nine tenths below 150, in a spectrum that reaches 1175 and whose widest gap runs from 635 to 874. Half is carried by free paths of over 6.6 nm, in modes that hold 0.43% of the heat capacity. Half is carried by phonons that are faster than 1.8 km/s, and half by those that live longer than 3.3 ps. These medians follow whichever modes still carry the heat, so more scattering can raise them.", "By frequency, in steps of 50 cm⁻¹ from zero, the shares of the heat are 71, 15, 5, 3, 1, 1 and 1%, with 5% above 350. By branch, counted from the lowest at each wavevector, the first 6 carry 24, 29, 17, 5, 4 and 3%, and the other 42 together 18%.", "These are the 8 modes with the largest shares of the heat on this mesh of 441 wavevectors, each with its number of equivalent wavevectors, its frequency, speed and lifetime, and their joint share: branch 2 at q = (0, 1/9, 0), ×2, 15 cm⁻¹, 2.4 km/s, 28 ps, 5.5%; branch 1 at q = (0, 0, 1/7), ×2, 13 cm⁻¹, 2.1 km/s, 27 ps, 4.3%; branch 2 at q = (0, 0, 1/7), ×2, 14 cm⁻¹, 2.2 km/s, 25 ps, 4.2%; branch 3 at q = (1/7, 0, 0), ×2, 24 cm⁻¹, 3.7 km/s, 5.8 ps, 3.7%; branch 3 at q = (1/7, 1/9, 0), ×4, 32 cm⁻¹, 3.3 km/s, 3.6 ps, 2.7%; branch 2 at q = (1/7, 0, 0), ×2, 16 cm⁻¹, 2.0 km/s, 14 ps, 2.5%; branch 1 at q = (0, 1/9, 1/7), ×4, 16 cm⁻¹, 1.9 km/s, 10 ps, 2.3%; branch 3 at q = (0, 1/9, 0), ×2, 23 cm⁻¹, 3.5 km/s, 5.4 ps, 2.3%. The modes nearest Γ also stand for the longer waves that the mesh misses, so their shares, and those of the lowest frequencies, depend on the mesh. The four-phonon rates are sampled at random, so the lifetime and share of a mode that is scattered mostly that way can be far off.", "It would be 37% higher without four-phonon scattering, the same with one isotope of each element, and the same by relaxation times. Tunnelling between modes gives 52% of it, or 0.36 W/(m K), which is left out of the shares of the heat above. Our own correction for the longest sound waves, which phono3py's mesh samples poorly, gives 8% of the conductivity. In grains of 100 nm, whose walls scatter every phonon, it is 0.65 W/(m K), or 94% as much. That includes 0.36 W/(m K) of tunnelling, which was calculated again with the walls' scattering added to the modes' widths. Of the heat in those grains, tunnelling aside, half is carried below 32 cm⁻¹ and nine tenths below 172, and the lowest three branches carry 66%. With tunnelling, the conductivity within such a grain is 0.54 W/(m K) along a, 0.65 along b and 0.72 along c. Tunnelling isn't calculated again for the mean values without four-phonon scattering and with one isotope of each element, but is held at 0.36 W/(m K).", "By the fitted force constants, the lowest optical mode at Γ is 46 cm⁻¹, with 83% of its kinetic energy on Au and 15% on O; and the lowest mode of the waves that double the cell, at q = (0, 0, 1/2), is 28 cm⁻¹, with 75% of its kinetic energy on Au, 12% on O and 11% on K. Under 40 cm⁻¹ the fit can be off by tens of cm⁻¹, and can hide a weak instability. A mode can be low because its atoms are heavy, so these shares needn't show which atom is held most loosely.", "At 600 K its phonons are strongly damped. Heat then also shifts their frequencies, which is left out, and can change the value by a third or more. The widths and the four-phonon share may be too high, and the conductivity too low, since the crystal has stiff bonds, with phonons up to 1175 cm⁻¹, and where such bonds swing, as in a molecular ion, this method can overstate four-phonon scattering.", "A separate calculation of its harmonic spectrum, by frozen waves, found no imaginary mode at its own wavevectors."]}, "run_times": {"this_property": ["Drawing of randomly displaced supercells: 2 s on 4 vCPUs (AMD EPYC).", "r²SCAN single point, 18 runs: from 18 s (48 atoms, 4 k-points) to 42 s (80 atoms, 2 k-points) on 4 vCPUs (Intel Xeon), summing to 8.5 min.", "r²SCAN single point, 72 runs: from 5 s (64 atoms, 4 k-points) to 53 s (80 atoms, 6 k-points) on 16 vCPUs, summing to 17 min.", "r²SCAN DFPT permittivity and Born charges with their ground state (16 atoms, 60 k-points, further k-points of its own for the field's response): 37 s on 16 vCPUs (AMD EPYC).", "phono3py and FourPhonon, phonon Boltzmann transport with three-phonon scattering and randomly sampled four-phonon processes, after a fit of force constants to given forces (16 atoms, 441 three-phonon q-points): 4.2 min on 16 vCPUs (AMD EPYC).", "Together these used 6.5 vCPU-hours."]}}